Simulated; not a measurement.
{"property": "adsorption energy", "adsorbate": "SiH3(NMe2)", "adsorbate_name": "(dimethylamino)silane", "adsorbate_formula": "C2H9NSi", "surface": "a free sheet of graphene", "series": ["Adsorption of the dimethylaminosilanes on a free sheet of graphene, changing the number of amino groups", "Adsorption of the monoaminosilanes on a free sheet of graphene, changing the amino group", "Adsorption of SiH3(NMe2) on layered materials, changing the material"], "definition": "The energy of the slab with one adsorbate, less those of the relaxed clean slab and the free adsorbate, so that a negative one means binding. It has no zero-point, thermal or spin–orbit term.", "method": "Plane-wave PAW DFT, with a dipole correction and Gaussian smearing of 0.2 eV, extrapolated to none. r²SCAN+rVV10 relaxed the slabs at a cutoff of 570 eV with a shifted 3×3 mesh. rev-vdW-DF2 and RPBE-D3 are self-consistent single points on those structures, at 510 eV. D3 is the dftd3 library's, with zero damping for RPBE. The free adsorbate is in a box, at Γ with 0.01 eV of smearing, relaxed from a conformer that the learned potential OrbMol chose. The DFT code's cutoffs are the middle of a smooth edge, and its single points have its search for lower electronic states. The slab's runs have no spin.", "slab": "The sheet has the bulk crystal's lattice, and one atom is held so that it can't drift. Its cell has 50 C, and one adsorbate on one side, which is 0.77 per nm².", "search": "The learned potential PET-MAD with D3 and another learned potential proposed poses from 240 starts and 48 further moves. DFT took a few steps in 9 trials, and went on to relax 3. The search was for the whole molecule, and didn't look for its reactions, whose products may lie much lower. Starts were put in contact, so a barrier may lie between the gas and a structure here.", "known_errors": "Against 9 measured energies of hydrocarbons, N₂ and CO on graphite or graphene, r²SCAN+rVV10 passed our check. It missed them by 0.01 eV on average (3% of their mean), and changes between like cases by 0.02 eV (7%). The other methods' errors in the energies were 6% in rev-vdW-DF2 and 6% in RPBE-D3. None of those adsorbates had Si, so this case counts as unchecked. In 76 adsorptions of molecules on silicon and, less often, its oxide and nitride, mostly weak ones, the mean differences from our values corrected to CCSD(T) were 8% (0.05 eV) for r²SCAN+rVV10, 10% for rev-vdW-DF2, 12% for ωB97M-V, 15% for RPBE-D3 and 17% for HSE06-D3. In 70 random cases, two searches that were at least as thorough as this one differed by over 0.05 eV in five (by up to 1.2 eV, or about 50%), and in a sixth only one of them found a minimum with the molecule whole. So a lower structure is missed in a few per cent or more. In 25 cases, 1.3 to 2 times the area moved the energy by 0.02 eV on average (1%), and 0.19 at most. In 27 cases on nine crystalline faces, a slab half as thick again moved it by 0.01 eV on average (1%) and 0.08 at most, but on rutile TiO₂(110) the thickness moved it by up to 0.3 eV (12%).", "adsorption_energy_eV": {"r²SCAN+rVV10": -0.46, "rev-vdW-DF2": -0.45, "RPBE-D3": -0.42}, "agreement": "The 3 functionals agree on the sign. They span 0.04 eV, or 9% of r²SCAN+rVV10's value.", "in_r²SCAN+rVV10": {"geometry": {"about": "A bond here is a distance within 0.4 Å of the sum of two covalent radii, or 0.3 Å with H.", "binding": "No atom of it is within bonding distance of the surface, and it has no ordinary hydrogen bond.", "pair_that_comes_nearest_to_a_bond_ang": {"adsorbate Si to surface C": 3.5}, "height_of_its_lowest_N_over_the_outermost_C_ang": 3.14, "its_most_changed_bonds_free_and_adsorbed_ang": {"Si–H": [[1.483, 1.496], [1.496, 1.485], [1.483, 1.485]]}, "largest_move_in_the_slab_but_for_H_ang": {"C": 0.03}, "shortest_distance_to_its_periodic_images_ang": 7.65}, "parts_of_the_energy_eV": {"straining_the_slab": 0.0, "straining_the_adsorbate": 0.0, "joining_the_two_in_those_shapes": -0.46}, "rVV10's_term_within_the_whole_eV": -0.29, "bader_charges_e": {"net_on_the_adsorbate's_atoms": 0.01}, "dipole_of_the_free_adsorbate_debye": 1.03, "work_function_clean_and_covered_eV": [4.27, 4.24], "structure": {"about": "In Å, from the slab's nearest atom, with z along the outward normal.", "cell_ang": [[12.274, 0.0, 0.0], [-6.137, 10.629, 0.0], [0.0, 0.0, 21.0]], "adsorbate": ["Si -1.22 2.14 3.50", "H -1.21 2.49 4.95", "H -2.44 2.73 2.90", "H 0.01 2.73 2.90", "C -2.44 -0.31 3.38", "N -1.22 0.46 3.16", "C -0.02 -0.32 3.37", "H -2.54 -0.66 4.42", "H -2.43 -1.20 2.73", "H -3.31 0.28 3.12", "H 0.10 -0.67 4.41", "H -0.03 -1.21 2.73", "H 0.86 0.27 3.11"], "nearest_atoms_of_the_slab": ["C 0.00 0.00 0.00", "C -2.45 0.00 0.00", "C -1.23 -0.71 0.00", "C -3.68 -0.71 0.02", "C 1.23 -0.71 0.01", "C -1.23 -2.12 0.02", "C 1.23 -2.13 0.02", "C -3.68 -2.13 0.03", "C 0.00 -2.83 0.03", "C -2.45 -2.83 0.03", "C 0.00 1.42 0.00", "C 1.23 2.12 0.02", "C -2.45 1.42 0.00", "C -3.68 2.12 0.02", "C -1.23 2.12 0.00", "C 1.23 3.54 0.03", "C -3.68 3.54 0.03", "C -1.23 3.54 0.01", "C 0.00 4.25 0.02", "C -2.45 4.25 0.02", "C 2.46 0.00 0.03", "C -4.91 0.00 0.03", "C 2.46 1.42 0.03", "C -4.91 1.42 0.03"]}}, "orbital_levels_from_the_vacuum_eV": {"about": "An empty level within 1.2 eV of the vacuum is left out.", "r²SCAN+rVV10": {"free_adsorbate": {"highest_filled": -5.36}}}, "runs_below": "They are those on the slab with its adsorbate, and any that ran out of memory. The references' had like inputs, and are left out with their warnings. The first steps were stopped after six on purpose, which the DFT code can call a failure.", "run_times": ["relaxations with a learned potential, and not DFT (63 atoms): 30 s on one shared H100.", "search for poses with the learned potential PET-MAD-S 1.6.0 and D3 (63 atoms): 1,412 s on 16 vCPUs (AMD EPYC).", "r²SCAN+rVV10 first steps from several poses in the DFT code, 3 runs (63 atoms): 94 to 540 s each on 8 vCPUs (AMD EPYC).", "r²SCAN+rVV10 relaxation, 2 runs (63 atoms): 265 to 283 s each on 8 vCPUs (AMD EPYC).", "r²SCAN+rVV10 single point (63 atoms): 117 s on 8 vCPUs (AMD EPYC).", "rev-vdW-DF2 and RPBE single points (63 atoms): 69 s on 8 vCPUs (AMD EPYC)."]}